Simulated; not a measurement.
{"formula": "SbPS4", "space_group": "P-1", "property": "point defect", "of": {"defect": "Sb vacancy", "site": ["Sb", "2i", 0.085, 0.4965, 0.3203]}, "method": {"name": "r²SCAN+rVV10 supercell at one k-point, searched from several starting structures in PBEsol, corrected for its size, and set against HSE06's band edges", "program": "VASP 6.6.1, with our DFT code for the band edges and the permittivity, and pydefect 0.10.1 for the correction", "known_error": "This sort of defect wasn't checked systematically, but donors' levels deeper than 0.1 eV were 0.4 eV from measured ones on average, and anion vacancies' 0.6 eV; formation energies were 0.5 eV off for Schottky and Frenkel pairs, nearly all in halides, and a like calculation of neutral oxygen vacancies was 0.8 eV off."}, "notes": ["The remaining notes are on the crystal's structure and ground state.", "The gap in r²SCAN+rVV10 is typically 20 to 30% too narrow, by our tests."], "caution": "Some of these results are doubtful; see the notes after them.", "structure": {"cell": {"a": 6.322, "b": 13.014, "c": 22.477, "alpha": 89.91, "beta": 90.07, "gamma": 93.39}, "sites": [["Sb", "2i", 0.085, 0.4965, 0.3203], ["Sb", "2i", 0.1194, 0.773, 0.0878], ["Sb", "2i", 0.1436, 0.9837, 0.342], ["Sb", "2i", 0.3522, 0.9945, 0.8212], ["Sb", "2i", 0.385, 0.2706, 0.5869], ["Sb", "2i", 0.4142, 0.4834, 0.8418], ["P", "2i", 0.066, 0.4323, 0.1751], ["P", "2i", 0.114, 0.7965, 0.4467], ["P", "2i", 0.1411, 0.023, 0.1287], ["P", "2i", 0.3572, 0.9337, 0.6752], ["P", "2i", 0.3999, 0.2946, 0.9451], ["P", "2i", 0.4267, 0.5197, 0.6295], ["S", "2i", 0.0066, 0.5787, 0.1997], ["S", "2i", 0.0317, 0.76, 0.3612], ["S", "2i", 0.0502, 0.9126, 0.1895], ["S", "2i", 0.1194, 0.9032, 0.8997], ["S", "2i", 0.1548, 0.1983, 0.5022], ["S", "2i", 0.1578, 0.9253, 0.6037], ["S", "2i", 0.189, 0.1911, 0.9845], ["S", "2i", 0.2133, 0.6468, 0.8476], ["S", "2i", 0.2424, 0.6308, 0.6615], ["S", "2i", 0.1953, 0.8671, 0.7469], ["S", "2i", 0.2645, 0.4458, 0.5601], ["S", "2i", 0.2671, 0.4364, 0.943], ["S", "2i", 0.211, 0.3665, 0.2474], ["S", "2i", 0.282, 0.938, 0.4431], ["S", "2i", 0.2838, 0.9471, 0.0599], ["S", "2i", 0.2626, 0.424, 0.1036], ["S", "2i", 0.301, 0.6949, 0.4873], ["S", "2i", 0.2962, 0.4068, 0.3998], ["S", "2i", 0.3539, 0.1345, 0.1595], ["S", "2i", 0.3331, 0.7017, 0.0025], ["S", "2i", 0.3852, 0.1469, 0.348], ["S", "2i", 0.4526, 0.0795, 0.7004], ["S", "2i", 0.4726, 0.2599, 0.8594], ["S", "2i", 0.4906, 0.409, 0.6901]], "relaxed_in": "r²SCAN+rVV10", "starting_structure": "a measured one from the Crystallography Open Database"}, "values": {"host_band_gap_eV": 2.75, "stable_charges": [1, -1, -3], "transition_levels": [{"charges": "+1/-1", "above_valence_band_eV": 0.82, "below_conduction_band_eV": 1.92}, {"charges": "-1/-3", "above_valence_band_eV": 1.79, "below_conduction_band_eV": 0.95}], "formation_energy_with_fermi_level_at_valence_band_top_eV": {"+1": 0.29, "0": 1.32, "-1": 1.94, "-3": 5.52}, "formation_energy_with_fermi_level_in_mid_gap_eV": 0.56, "growth_for_these_energies": {"favours_the_defect": "most", "chemical_potentials_from_elements_at_0_K_eV": {"Sb": -1.12}, "in_equilibrium_with": ["elemental S", "solid P₂S₇ from the Materials Project"]}, "opposite_growth": {"chemical_potentials_from_elements_at_0_K_eV": {"Sb": -0.13}, "in_equilibrium_with": ["elemental P", "solid Sb₂S₃ from the Materials Project"], "adds_to_formation_energy_eV": 0.99}}, "ground_state": {"method": "r²SCAN+rVV10", "program": "our DFT code", "energy_above_hull_meV_per_atom": 0, "magnetic_order": "none"}, "notes_on_the_results": {"notes": ["Charges from +1 to −3 were calculated, in a supercell of 144 atoms whose images lie 12.6 Å apart. There, at one mean-value k-point, away from Γ, VASP relaxed 44 defect structures with PBEsol, and then, with r²SCAN+rVV10, the best at each charge that the defect held. A relaxation stops, often at its first step in the second functional, once it is predicted to gain under 4 meV more in the first or 8 meV in the second, and that gain is counted. One that runs out of steps may have up to 50 meV left. The size correction (after Kumagai and Oba) uses a static permittivity of 7 to 22 by axis. Of three sites it is on the one that is lowest at a charge of −3, by 0.03 and 0.05 eV in PBEsol. Its other charges were started only there, and on another site its levels may differ. Of the six sites that Sb has, only three were calculated.", "Aligned by the mean electrostatic potential, HSE06's valence-band top lies 0.31 eV below r²SCAN+rVV10's, and its conduction-band bottom 0.25 eV above r²SCAN+rVV10's, whose gap is 2.19 eV with the supercell's settings. These values leave out spin–orbit coupling, which narrows the ground state's gap by 0.04 eV. Unless it is said below, a deep level stays put while those edges move, so its depth changes by that edge's shift.", "The level (+1/−1) takes more than one electron at once (negative U), and there the charge 0 lies 0.21 eV higher. The level (−1/−3) takes more than one electron at once (negative U), and there the charge −2 lies 0.34 eV higher with its hole self-trapped (and its self-interaction taken out).", "At a charge of −3, its 5 nearest S (at first 2.52 to 2.97 Å away) move by up to 0.4 Å outwards and 0.2 Å inwards. At a charge of −1, one S atom nearby moves 1.7 Å towards the site, and then has 1 S at 2.02 Å and 1 P at 2.14 Å, while 2 other S atoms move 0.9 to 1.0 Å. At a charge of +1, one S atom nearby moves 2.0 Å, into the empty site, and then has 2 S at 2.02 to 2.10 Å.", "The following capture's numbers are only for information, and aren't settled, since one of its two states is never stable. At a charge of −2 the defect can capture an electron from the conduction-band bottom, which frees 1.30 eV. The atoms then move, by 6.7 amu^½ Å in mass-weighted distance, and give 0.59 eV to phonons, so the emission peaks at 0.71 eV. Of that relaxation, 0.15 eV is the correction for the cell's size, mostly for the ions' polarisation beyond it. The motion and its forces are only those within the cell. By the forces that set off that motion, the phonons' mean energy is 40 meV, and so the Huang–Rhys factor is 15. That makes the band 0.36 eV wide at half its height in the cold, and 0.45 eV at 300 K. The two states' parabolas cross 0.21 eV up, which is the classical barrier to capture without light. Any error in HSE06's gap passes into these energies. This capture is at the level (−2/−3), 1.45 eV above the valence-band top and 1.30 eV below the conduction-band bottom. That isn't among the levels above, since the state at a charge of −2 misses being stable by 0.34 eV where it comes nearest. In that state the hole traps itself. 54% of its orbital is on one S, with 26% in all on two more S nearby. The first S's bond to P, of 1.94 Å, lengthens by 0.07 Å.", "At a charge of −1 or above, the vacancy's holes can bond the anions around it in many ways. So further starting structures brought those anions together, or moved one towards the empty site. The most promising new structures, if any, were also relaxed in r²SCAN+rVV10, and count where it finds them clearly lower. A still lower one isn't ruled out. Not every starting structure settled in the search for a distortion that traps a hole at a charge of −3, so a lower state at a charge of −2 may have been missed.", "With the Fermi level at the valence-band top, the formation energy is 4.07 eV at a charge of −2. By these runs that charge is never stable.", "With the Fermi level less than 0.91 eV below the conduction-band bottom its energy is below zero, so it would form until it had pushed the Fermi level back.", "Only the nearest neighbours are listed, so longer bonds may be left out. HSE06 often makes so wide a gap too narrow, by a few tenths of an eV or, in the widest, by over 2 eV, so levels may lie further from one edge or both than is given, and one just inside the true gap may be missed. The edges' error also passes into the formation energies of charged states, and of those with a shallow or localised carrier."]}, "run_times": {"this_property": ["Our DFT code, r²SCAN single point, 2 runs (72 atoms): 3 s (6 k-points) and 3 s (24 k-points) on one H100 GPU.", "Our DFT code, r²SCAN single point with band energies, 3 runs (72 atoms, 6 k-points): from 24 s (bands at 14 k-points) to 55 s (bands at 32 k-points) on 16 vCPUs (AMD EPYC), summing to 2.2 min.", "Our DFT code, r²SCAN single point with band energies (72 atoms, 12 k-points, bands at 4 k-points): 4 s on one H100 GPU.", "Our DFT code, HSE06 single point (72 atoms, 4 k-points): 5.5 min on 32 vCPUs (AMD EPYC).", "Our DFT code, r²SCAN DFPT Γ-point phonons, permittivity and Born charges with their ground state (72 atoms, 8 k-points, further k-points of its own for the field's response): 53 min on 16 vCPUs (Intel Xeon).", "pydefect, finite-size charge corrections, 59 runs: 2 to 19 s each on 4 vCPUs, summing to 3.5 min.", "Its runs, timed or not, include those on the perfect crystal, and any on an element, but not those behind its hull of competing phases."]}}